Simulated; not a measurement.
{"formula": "SrPd4Zn6", "space_group": "P-6m2", "property": "relaxed structure and formation energy", "method": {"name": "r²SCAN", "program": "dft", "known_error": "On alloys and other crystals with few anions or none in our tests, it missed measured formation enthalpies by 0.05 eV per atom and volumes by 1.5% on average. Its competing phases and elements may have used any of our builds. Put on one zero, their energies agreed within 0.13 meV per atom in nine of ten, but about one magnetic run in fifty ended in another state."}, "notes": ["A learned potential took the relaxation's first steps, and DFT finished it. No distortion of lower symmetry was looked for, except any that an order of spins or orbitals brings, so the crystal may be unstable against one.", "The hull is built from a list of measured and predicted phases of these elements, in the same method. Most of those were relaxed by a learned potential and then loosely by DFT, which in a few left the potential's cell as it was.", "In our tests the cohesive energies of 22 transition metals missed by 0.4 eV per atom on average, and a compound carries its elements' errors in proportion.", "The states at the Fermi level are averaged over about 0.1 eV.", "A label such as Pd1 counts that element's sites, in the structure's order.", "The formation energy is relative to fcc Sr (ferromagnetic in r²SCAN, unlike the real metal; the moments lower that metal by about 8 meV per Sr atom), fcc Pd (ferromagnetic in r²SCAN, unlike the real metal; the moments lower that metal by about 10 meV per Pd atom) and hcp Zn.", "Our list of phases has no other structure of this formula, so none was compared."], "values": {"formation_energy_eV_per_atom": -0.441, "energy_above_hull_meV_per_atom": 97, "cohesive_energy_eV_per_atom": 2.9, "band_gap_eV": 0.0, "states_at_fermi_level_per_eV_per_atom": 0.42, "unenhanced_sommerfeld_coefficient_mJ_per_K2_per_mol_of_atoms": 0.98, "density_g_per_cm3": 8.06, "volume_Å3_per_atom": 16.96, "magnetic_order": "none", "dimensions_of_bonding": 3, "is_polar": false, "nearest_neighbours_Å": {"Pd–Zn": 2.55, "Sr–Pd": 3.27}, "neighbours": {"Sr": "6 Pd at 3.27 Å and 12 Zn (6 at 3.29 and 6 at 3.65 Å)", "Pd1": "9 Zn (3 at 2.55 and 6 at 2.61 Å)", "Pd2": "6 Zn (2 at 2.56 and 4 at 2.62 Å), 2 Pd at 2.82 Å and 2 Sr at 3.27 Å", "Zn1": "5 Pd (1 at 2.55 and 4 at 2.62 Å), 6 Zn (2 at 2.81 and 4 at 3.04 Å) and 2 Sr at 3.65 Å", "Zn2": "4 Pd (2 at 2.56 and 2 at 2.61 Å), 6 Zn (2 at 2.78 and 4 at 3.04 Å) and 2 Sr at 3.29 Å"}, "lowest_mixture_of_other_formulas": [{"formula": "SrPd2Zn3", "space_group": "P6/mmm", "share_of_atoms": 0.499, "formation_energy_eV_per_atom": -0.561, "structure_is_by_analogy": true}, {"formula": "PdZn", "space_group": "P4/mmm", "share_of_atoms": 0.395, "formation_energy_eV_per_atom": -0.596, "structure_is_from": "the Materials Project"}, {"formula": "Sr4Zn51", "space_group": "R-3", "share_of_atoms": 0.106, "formation_energy_eV_per_atom": -0.219, "structure_is_from": "the Materials Project"}], "energy_above_that_mixture_meV_per_atom": 97}, "structure": {"cell": {"a": 7.234, "c": 4.116}, "sites": [["Sr", "1a", 0, 0, 0], ["Pd", "1c", "1/3", "2/3", 0], ["Pd", "3k", 0.7967, 0.2033, 0.5], ["Zn", "3j", 0.537, 0.463, 0], ["Zn", "3k", 0.2051, 0.7949, 0.5]], "relaxed_in": "r²SCAN", "before_relaxation": {"source": "a calculated one from the Alexandria database", "space_group": "P-6m2", "cell": {"a": 7.248, "c": 4.25}, "sites": [["Sr", "1a", 0, 0, 0], ["Pd", "1c", "1/3", "2/3", 0], ["Pd", "3k", 0.7969, 0.2031, 0.5], ["Zn", "3j", 0.5382, 0.4618, 0], ["Zn", "3k", 0.2063, 0.7937, 0.5]]}}, "notes_on_the_results": {"notes": ["No lower state came from starting with parallel or opposed spins."]}, "run_times": {"relaxation_and_ground_state": ["The learned potential PET-MAD, first guess at the structure, which DFT may not use (11 atoms): 10 s on 4 vCPUs (Intel Xeon).", "r²SCAN single point, 12 runs (11 atoms): from 14 s (225 k-points, light settings) to 38 s (225 k-points, spin-polarised, light settings) on 4 vCPUs (AMD EPYC), summing to 4.8 min.", "r²SCAN single point, 3 runs (22 atoms, spin-polarised, light settings): from 12 s (5×5×5 k-mesh) to 32 s (162 k-points) on 16 vCPUs (AMD EPYC), summing to 74 s.", "r²SCAN relaxation (11 atoms, 225 k-points, 5 steps): 27 s on 4 vCPUs (AMD EPYC).", "r²SCAN relaxation (11 atoms, 588 k-points, 4 steps): 13 s on 16 vCPUs (AMD EPYC).", "r²SCAN single point with band energies (11 atoms, 360 k-points, bands at 120 k-points): 15 s on 16 vCPUs (AMD EPYC).", "Together these used 49 vCPU-minutes."]}}